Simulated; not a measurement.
{"formula": "NaLiS", "space_group": "P4/nmm", "property": "spin–orbit splittings at the band edges", "method": {"name": "r²SCAN with spin–orbit coupling", "program": "dft", "known_error": "In our tests on 11 semiconductors with no atom heavier than tellurium, r²SCAN's split-off energies were typically 5% under the measured ones (in Carrier and Wei, arXiv:cond-mat/0403409), while its gaps are usually too narrow, and its spin splittings have had only one test against measurement (Sakano et al., arXiv:1205.3005)."}, "notes": ["The bands, and so the gap, were made self-consistent with spin–orbit coupling, with no atom moved.", "The crystal has an inversion, which with time reversal keeps every level twofold, so no band's spins are split.", "The remaining notes are on the crystal's structure and ground state.", "The gap in r²SCAN is typically 20 to 30% too narrow, by our tests."], "structure": {"origin_choice": 2, "cell": {"a": 4.011, "c": 6.495}, "sites": [["Na", "2c", 0.25, 0.25, 0.3509], ["Li", "2a", 0.75, 0.25, 0], ["S", "2c", 0.25, 0.25, 0.783]], "relaxed_in": "r²SCAN", "starting_structure": "a calculated one from the Materials Project"}, "values": {"r²SCAN_gap_without_the_coupling_eV": 3.88, "r²SCAN_gap_with_the_coupling_eV": 3.85, "valence_top_at": "Γ", "conduction_bottom_at": "Γ", "valence_spin_splitting_meV": 0, "valence_spin_splitting_coefficient_α_eV_Å": 0, "conduction_spin_splitting_meV": 0, "conduction_spin_splitting_coefficient_α_eV_Å": 0}, "ground_state": {"method": "r²SCAN", "program": "dft", "energy_above_hull_meV_per_atom": 0, "magnetic_order": "none"}, "notes_on_the_results": {"notes": ["Without the coupling, the valence edge at Γ has three levels within 287 meV. With it, the second pair of levels there lies 49 meV lower than the first, and the third 319 meV lower. The closest fit to one threefold level has a split-off energy of 81 meV. That doesn't count as a value, since unrelated levels can fit an energy so far under their spread by chance.", "Without the coupling, the conduction edge isn't a threefold level that lies clear of the other bands, so it gets no split-off energy."]}, "run_times": {"this_property": ["r²SCAN+SOC single point with band energies (6 atoms, 96 k-points, with a search for the band edges over many further k-points): 4 s on 16 vCPUs (AMD EPYC)."]}}